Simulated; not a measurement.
{"formula": "BaMg6Cd2", "space_group": "P4/mmm", "property": "orbital make-up of the electronic states", "method": {"name": "r²SCAN, with Löwdin's projections of the states", "program": "our DFT code", "known_error": "In our tests on 61 crystals, our DFT code and VASP agreed within 0.05 eV on a centre and 1 point on a share nine times in ten, but another choice of orbitals often changes a share by 10 to 60% of itself, and typically moves a centre by 0.1 eV, or by 0.3 for an early metal's d and 0.7 for a metal's p."}, "notes": ["Our DFT code projects the states on free atoms' orbitals, made orthogonal by Löwdin's method, and our own script averages over energy, so counts and shares are approximate.", "A shell's centre is the mean energy of the middle 80% of its filled states, over all its element's atoms, and its marks are the means around their 10% and 90% points. Its count includes its share of the bonds, so a formally empty shell has one too.", "In our tests against measurement (in arXiv:1505.05245 and arXiv:2007.11150), r²SCAN put the d states of Zn and Cd 1.6 to 3.2 eV too high.", "Energies are from the Fermi level, and states are counted down to −17 eV. A shell may have gaps between its marks, so its centre is a mean and needn't be a level. Weight in a distant band can pull a mark far out, and the centre too.", "Densities of states are of both spins, and are converged to about 5%, except beside narrow peaks and in dips. Those at the Fermi level are averaged over about 0.1 eV, so beside a steep edge they take in its tail.", "The empty d shell of Ba is projected on for the shares, and not for the counts.", "The d shell of Ba is wide enough to take in part of the neighbours' states, so its weight at the Fermi level can be too high.", "These states are calculated without spin–orbit coupling, which would split Ba 5p."], "caution": "Some of these results are doubtful; see the notes after them.", "values": {"filled_shells": {"Ba 5p": {"electrons_per_atom": 6.0, "centre_eV": -13.91, "lower_mark_eV": -14.0, "upper_mark_eV": -13.8}, "Cd 4d": {"electrons_per_atom": 10.0, "centre_eV": -9.08, "lower_mark_eV": -9.4, "upper_mark_eV": -8.8}}, "states_at_the_fermi_level_per_eV_per_atom": 0.43, "mean_states_per_eV_per_atom_in_ranges_from_the_fermi_level": {"−1.5 to 0 eV": 0.46, "−0.3 to 0 eV": 0.46, "0 to 0.3 eV": 0.43, "0 to 1.5 eV": 0.39}, "shares_at_the_fermi_level_percent": {"Ba 5d": 27, "the rest": 73}, "states_at_the_fermi_level_per_eV_per_atom_of_its_element": {"Ba 5d": 1.03, "Cd 4d": 0.006}}, "structure": {"cell": {"a": 4.845, "c": 10.066}, "sites": [["Ba", "1a", 0, 0, 0], ["Mg", "1b", 0, 0, 0.5], ["Mg", "1d", 0.5, 0.5, 0.5], ["Mg", "4i", 0, 0.5, 0.3055], ["Cd", "2h", 0.5, 0.5, 0.1434]], "relaxed_in": "r²SCAN", "starting_structure": "a calculated one from the Alexandria database"}, "ground_state": {"method": "r²SCAN", "program": "our DFT code", "energy_above_hull_meV_per_atom": 28, "magnetic_order": "none"}, "notes_on_the_results": {"notes": ["Within 1.5 eV of the Fermi level the density of states, per eV and atom and averaged over about 0.1 eV, is highest (0.60) at −0.75 eV. It stays above half of that from −2.08 to +1.13 eV, which reaches beyond those 1.5 eV. Within 1.5 eV of the Fermi level it is lowest (0.26) at +1.25 eV.", "The rest of the states lies in shells that aren't named, such as most elements' outer s, or in no orbital, as between the atoms. At the Fermi level it is so large that the named shells are a poor description. Most metals' empty p shells aren't projected on, so their neighbours' counts and shares take in part of that weight."]}, "run_times": {"this_property": ["Our DFT code, r²SCAN single point with density of states, 2 runs (9 atoms, 256 k-points, 1,372-point k-mesh for the density of states): 19 to 21 s each on 16 vCPUs (Intel Xeon).", "Of these, the runs added for the analysis of the shells (methods run: r²SCAN) used 5.1 vCPU-minutes.", "Of these, the runs added for the analysis of the Fermi level (methods run: r²SCAN) used 5.6 vCPU-minutes.", "A calculation may also rest on runs that weren't added for it."]}}